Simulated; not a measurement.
{"material": "HfO2 with Si on 6.25% of the cation sites, as a (001) film at -2% biaxial strain", "series": ["Fluorite oxides with 2 Si on cation sites, in a cell of 32 formula units, as a (001) film at -2% strain: the host changes", "HfO2 with 2 Si on cation sites, in a cell of 32 formula units, as a (001) film: the strain changes", "HfO2 with 2 X on cation sites, in a cell of 32 formula units, as a (001) film at -2% strain: the element X changes", "HfO2 with n Si on cation sites, in a cell of 32 formula units, as a (001) film at -2% strain: the number n changes"], "method": "Plane-wave PAW DFT in our DFT code, with static nuclei, in a neutral periodic cell of 32 formula units, Hf30Si2O64. Structures were searched with the learned potential PET-MAD, which also proposed the steps, and relaxed on r²SCAN+rVV10's forces at the k-point (¼, ¼, ¼). Values in r²SCAN, PBEsol and LDA are each relaxed again in that functional, on its own lattice, and HSE06's are single points on the r²SCAN+rVV10 structures. Energies, gaps and charges are taken on four k-points that include Γ, after a search for lower electronic states, which also tries spin in the main method, and in the others if the gap is narrow. A gap is between the last filled and the first empty level there, a defect's included. The smooth cutoff is centred at 570 eV, or 510 eV in HSE06. The film is a bulk cell with no surfaces, whose plane is held at this strain from the same composition's stress-free polar phase (positive is tensile). It can stretch and shear out of that plane. The polar phase's long axis is a, its polar and spacer layers alternate along b, and its polar axis is c. Space groups are those of the pure oxides. The starting state was tested for a plateau by relaxing its atoms further, towards 0.001 eV/Å, and then its cell if they moved, and any fall of over 0.5 meV per formula unit was kept. The reversed states and any minimum on a route weren't tested so. The cations are in one fixed quasi-random arrangement. Coordinations are Hoppe's effective ones, with their weighted bond lengths. The dopants' and vacancies' sites aren't searched again in the reversed state, so it can differ in energy. Uniform reversal is a climbing elastic band on which the rows of anions along c are held in step, as is the ions' net shift along a and b. The atoms are otherwise free. A barrier is its top over the starting state. That top wasn't tested for a second unstable direction, so a lower way may lie beside it. The polarisation is half the charge that a reversal moves along c, by Berry phases. Those phases, and the images' and the reversed state's energies, are at (¼, ¼, ¼). The steepest slope is the field along c at which the band's own path would run downhill throughout. Nothing is relaxed in a field, so it only estimates the intrinsic coercive field. Real films switch by nuclei and moving walls, at lower fields. The free path holds no atoms, and its barrier depends on the cell's size. It was searched with PET-MAD, on which its way between the saddles rests. The other methods have only the saddle that is highest in the main one.", "known_errors": ["The checks against measurements give mean differences, for r²SCAN+rVV10 unless another method is named. Our marks were set beforehand. A value's is in brackets, and changes between compositions or stresses have to be within 50% of their size, with 80% going the right way.", "The polarisation by the tetragonal route, against spontaneous ones inferred from Y-doped HfO2 films: 12% off on 3 values (mark 20%). This met our marks.", "That polarisation, against √3 times the remanent one of (111) HfO2 films with Ce, Y or Zr: 2.1 times as large on 5 values (mark 20%); the changes are 46% off; 2 of 2 go the right way. This missed our marks. A remanent value counts only the part of a film that is polar and switches.", "The steepest slope of a uniform reversal's energy against its polarisation, on the route where it's least, against the coercive fields along c of (111) HfO2 films with Ce, Y or Zr: 7.7 times as large on 5 values (mark 50%). This missed our marks. Films switch by nuclei and moving walls.", "Barriers have no measured values. Other dopants weren't checked, nor the effects of vacancies or strain.", "VASP's r²SCAN+rVV10 differs by 4% on 22 barriers (of 74 meV per formula unit on average).", "In undoped crystals, on 24 barriers (of 106 meV per formula unit on average), the differences from the RPA are 5% for r²SCAN+rVV10, 7% for r²SCAN, 5% for PBEsol, 9% for LDA and 12% for HSE06.", "The free path is searched twice, the second time harder, and the lower sound one is kept. ", "Our DFT code warns that the Berry phases' mesh is coarse, but 2×2×4 k-points changed 15 polarisations by 0.3% at most.", "Another quasi-random arrangement of the dopants changed 48 uniform barriers by 11% on average, and 37 meV per formula unit at most."], "doubts": ["Some of these results are doubtful; see the notes after them."], "starting_state": {"r²SCAN+rVV10": {"a_b_c_A": [5.165, 4.888, 5.084], "angles_deg": [91.2, 89.6, 90.0], "volume_per_cation_site_A3": 32.08, "by_element": {"Si": {"coordination": 5.0, "bond_A": 1.777, "bader_charge_e": 3.29}, "Hf": {"coordination": 6.6, "bond_A": 2.11, "bader_charge_e": 2.73}, "O": {"coordination": 3.1, "bond_A": 2.07, "bader_charge_e": -1.38}}, "mean_anion_shifts_from_fluorite_A": {"tetragonal_along_a": 0.36, "polar_along_c": 0.254, "antipolar_along_c": 0.308}, "mean_stress_in_the_plane_GPa": -8.5}, "gap_eV": {"r²SCAN+rVV10": 4.8, "HSE06": 5.96}}, "uniform_reversal": {"by the tetragonal structure": {"motion": "The threefold oxygens go back through their fluorite sites, and the same layers end polar.", "barrier_meV_per_formula_unit": {"r²SCAN+rVV10": 60.9, "r²SCAN": 56.6, "PBEsol": 57.7, "LDA": 59.8, "HSE06": 56.0}, "polarisation_uC_per_cm2": {"r²SCAN+rVV10": 52.2, "r²SCAN": 50.0, "PBEsol": 52.7, "LDA": 55.1}, "steepest_slope_as_a_field_there_and_back_MV_per_cm": {"r²SCAN+rVV10": [17.9, 17.3], "r²SCAN": [17.3, 13.8], "PBEsol": [16.4, 14.4], "LDA": [17.8, 14.9]}, "reversed_state's_energy_meV_per_formula_unit": {"r²SCAN+rVV10": 8.8, "r²SCAN": 11.4, "PBEsol": 10.2, "LDA": 9.8}, "r²SCAN+rVV10": {"tetragonal_minimum": "a distorted one, in which only 50% of the Hf and Zr that could have eight bonds keep them", "note": "A structure on the way lies below both polar states, so they're only metastable against it.", "anions'_mean_travel_against_the_cations_A": 0.528, "effective_charge_of_an_anion_over_that_travel_e": -1.98, "images": {"charge_switched_uC_per_cm2": [0.0, 5.3, 12.9, 20.5, 32.2, 44.5, 52.5, 60.1, 68.1, 75.4, 82.8, 92.0, 99.0, 102.1, 104.4], "energy_meV_per_formula_unit": [0.0, 8.9, 26.7, 35.3, 25.3, 1.8, -9.5, 1.3, 27.8, 51.9, 61.4, 46.4, 27.0, 18.8, 8.8], "largest_force_left_eV_per_A": 0.06}}, "top": {"r²SCAN+rVV10": {"a_b_c_A": [5.165, 4.888, 5.097], "angles_deg": [89.3, 89.1, 90.0], "volume_per_cation_site_A3": 32.16, "by_element": {"Si": {"coordination": 4.3, "bond_A": 1.726, "bader_charge_e": 3.3}, "Hf": {"coordination": 6.3, "bond_A": 2.095, "bader_charge_e": 2.73}, "O": {"coordination": 3.0, "bond_A": 2.05, "bader_charge_e": -1.38}}, "mean_anion_shifts_from_fluorite_A": {"tetragonal_along_a": 0.348, "polar_along_c": -0.158, "antipolar_along_c": -0.155}, "mean_stress_in_the_plane_GPa": -11.2}, "gap_eV": {"r²SCAN+rVV10": 4.82, "HSE06": 6.01}}}, "with the layers changing roles": {"motion": "The spacer layers turn polar as the polar ones turn into spacers. Halfway is the Pbcn structure, or the tetragonal one where the antipolar shift vanishes.", "barrier_meV_per_formula_unit": {"r²SCAN+rVV10": 59.5, "r²SCAN": 56.5, "PBEsol": 54.8, "LDA": 53.3, "HSE06": 55.5}, "polarisation_uC_per_cm2": {"r²SCAN+rVV10": 50.2, "r²SCAN": 47.5, "PBEsol": 50.9, "LDA": 53.8}, "steepest_slope_as_a_field_there_and_back_MV_per_cm": {"r²SCAN+rVV10": [14.6, 14.6], "r²SCAN": [13.3, 13.2], "PBEsol": [11.8, 12.1], "LDA": [12.5, 12.5]}, "reversed_state's_energy_meV_per_formula_unit": {"r²SCAN+rVV10": 0.0, "r²SCAN": 0.0, "PBEsol": 0.0, "LDA": 0.0}, "antipolar_shift_near_halfway_A": {"r²SCAN+rVV10": 0.06, "r²SCAN": 0.07, "PBEsol": 0.06, "LDA": 0.06}, "r²SCAN+rVV10": {"anions'_mean_travel_against_the_cations_A": 0.508, "effective_charge_of_an_anion_over_that_travel_e": -1.98, "images": {"charge_switched_uC_per_cm2": [0.0, 5.1, 9.3, 15.6, 22.3, 29.8, 33.6, 42.6, 55.8, 66.9, 72.3, 78.6, 84.7, 91.0, 95.2, 100.4], "energy_meV_per_formula_unit": [0.0, 6.8, 19.3, 34.9, 49.6, 58.6, 59.6, 55.8, 54.9, 59.6, 57.3, 48.7, 34.8, 19.2, 6.8, 0.0], "largest_force_left_eV_per_A": 0.08}}, "top": {"r²SCAN+rVV10": {"a_b_c_A": [5.165, 4.888, 5.073], "angles_deg": [90.8, 88.5, 90.0], "volume_per_cation_site_A3": 32.01, "by_element": {"Si": {"coordination": 5.0, "bond_A": 1.776, "bader_charge_e": 3.3}, "Hf": {"coordination": 6.3, "bond_A": 2.099, "bader_charge_e": 2.73}, "O": {"coordination": 3.0, "bond_A": 2.063, "bader_charge_e": -1.38}}, "mean_anion_shifts_from_fluorite_A": {"tetragonal_along_a": 0.321, "polar_along_c": -0.079, "antipolar_along_c": 0.104}, "mean_stress_in_the_plane_GPa": -10.4}, "gap_eV": {"r²SCAN+rVV10": 5.09, "HSE06": 6.26}}}, "across the cation planes": {"motion": "The threefold oxygens go on through a plane of cations, by the Pbcm structure. That moves charge the opposite way to the other two routes.", "barrier_meV_per_formula_unit": {"r²SCAN+rVV10": 155.2, "r²SCAN": 171.1, "PBEsol": 153.9, "LDA": 146.9, "HSE06": 179.8}, "polarisation_uC_per_cm2": {"r²SCAN+rVV10": 76.8, "r²SCAN": 78.6, "PBEsol": 76.2, "LDA": 75.7}, "steepest_slope_as_a_field_there_and_back_MV_per_cm": {"r²SCAN+rVV10": [20.7, 19.9], "r²SCAN": [22.1, 22.0], "PBEsol": [20.1, 19.2], "LDA": [19.5, 18.6]}, "reversed_state's_energy_meV_per_formula_unit": {"r²SCAN+rVV10": 0.4, "r²SCAN": 0.3, "PBEsol": 0.4, "LDA": 0.5}, "r²SCAN+rVV10": {"anions'_mean_travel_against_the_cations_A": 0.763, "effective_charge_of_an_anion_over_that_travel_e": -2.01, "images": {"charge_switched_uC_per_cm2": [0.0, 6.5, 13.3, 24.2, 37.2, 54.8, 76.1, 92.1, 109.2, 125.3, 136.0, 145.0, 153.6], "energy_meV_per_formula_unit": [0.0, 12.5, 36.5, 70.6, 101.4, 138.5, 155.4, 147.5, 117.7, 84.0, 49.8, 19.6, 0.4], "largest_force_left_eV_per_A": 0.04}}, "top": {"r²SCAN+rVV10": {"a_b_c_A": [5.165, 4.888, 5.023], "angles_deg": [90.0, 89.2, 90.0], "volume_per_cation_site_A3": 31.7, "by_element": {"Si": {"coordination": 4.6, "bond_A": 1.76, "bader_charge_e": 3.29}, "Hf": {"coordination": 6.3, "bond_A": 2.109, "bader_charge_e": 2.71}, "O": {"coordination": 2.9, "bond_A": 2.058, "bader_charge_e": -1.38}}, "mean_anion_shifts_from_fluorite_A": {"tetragonal_along_a": 0.36, "polar_along_c": 0.624, "antipolar_along_c": 0.625}, "mean_stress_in_the_plane_GPa": -3.6}, "gap_eV": {"r²SCAN+rVV10": 4.58, "HSE06": 5.69}}}}, "easiest_uniform_route": {"r²SCAN+rVV10": "with the layers changing roles or by the tetragonal structure (within 2 meV)", "r²SCAN": "with the layers changing roles or by the tetragonal structure (within 2 meV)", "PBEsol": "with the layers changing roles", "LDA": "with the layers changing roles", "HSE06": "with the layers changing roles or by the tetragonal structure (within 2 meV)"}, "lowest_free_path_found": {"search": "PET-MAD relaxed 14 paths, towards 3 reversed states. The one that was kept, by its r²SCAN+rVV10 top, began as the route with the layers changing roles, taken as a moving front. It has 8 high summits in PET-MAD, of which r²SCAN+rVV10 refined 2.", "barrier_meV_per_formula_unit": {"r²SCAN+rVV10": 15.8, "r²SCAN": 14.8, "PBEsol": 16.3, "LDA": 14.5, "HSE06": 10.8}, "PET-MAD": {"deepest_well_on_the_way_under_both_polar_states_meV_per_formula_unit": 14}, "r²SCAN+rVV10": {"barrier_eV_per_cell": 0.51, "barrier_over_the_lowest_uniform_one": 0.27, "rows_of_oxygen_at_the_top": {"under a fifth of the way": 3, "on their way": 7, "over four fifths of the way": 6}}, "top": {"r²SCAN+rVV10": {"a_b_c_A": [5.165, 4.888, 5.096], "angles_deg": [90.4, 88.7, 90.0], "volume_per_cation_site_A3": 32.15, "by_element": {"Si": {"coordination": 4.8, "bond_A": 1.733, "bader_charge_e": 3.31}, "Hf": {"coordination": 6.4, "bond_A": 2.105, "bader_charge_e": 2.73}, "O": {"coordination": 3.0, "bond_A": 2.059, "bader_charge_e": -1.38}}, "mean_anion_shifts_from_fluorite_A": {"tetragonal_along_a": 0.324, "polar_along_c": -0.101, "antipolar_along_c": 0.107}, "mean_stress_in_the_plane_GPa": -8.8}, "gap_eV": {"r²SCAN+rVV10": 4.94, "HSE06": 6.12}}}, "changes": {"from": "HfO2 with Si on 6.25% of the cation sites, as a (001) film at 0% biaxial strain", "the barrier to uniform reversal by the tetragonal structure, in meV per formula unit": {"r²SCAN+rVV10": 28.1, "r²SCAN": 27.8, "PBEsol": 19.0, "LDA": 15.9, "HSE06": 25.6, "methods_agree_on_the_sign": "yes"}, "the barrier to uniform reversal with the layers changing roles, in meV per formula unit": "Not compared, as the two cases' bands pass by different structures halfway.", "the barrier to uniform reversal across the cation planes, in meV per formula unit": {"r²SCAN+rVV10": -43.8, "r²SCAN": -38.3, "PBEsol": -46.2, "LDA": -39.8, "HSE06": -40.9, "methods_agree_on_the_sign": "yes"}, "the barrier on the lowest free path found, in meV per formula unit": {"r²SCAN+rVV10": -0.8, "r²SCAN": 7.9, "PBEsol": 5.2, "LDA": -6.1, "HSE06": 4.0, "methods_agree_on_the_sign": "no", "note": "In the other case HSE06's point may lie under its own top. Its record lists a further doubt on this."}, "the polarisation that reverses by the tetragonal structure, in μC/cm²": {"r²SCAN+rVV10": 10.6, "r²SCAN": 11.5, "PBEsol": 10.2, "LDA": 9.0, "methods_agree_on_the_sign": "yes"}, "the polarisation that reverses across the cation planes, in μC/cm²": {"r²SCAN+rVV10": -4.4, "r²SCAN": -4.9, "PBEsol": -4.3, "LDA": -3.7, "methods_agree_on_the_sign": "yes"}}, "r²SCAN+rVV10_structure_at_the_top_with_the_layers_changing_roles": {"cell_A": [[10.329, 0.0, 0.0], [0.0, 9.776, 0.0], [0.257, -0.148, 10.142]], "fractional_positions": {"Si": "0.0228 0.9913 0.0079; 0.2257 0.5193 0.2791", "Hf": "0.0140 0.9951 0.5263; 0.9870 0.2260 0.2460; 0.9931 0.2527 0.7722; 0.0090 0.4915 0.0200; 0.0095 0.4964 0.5149; 0.9865 0.7498 0.2650; 0.9920 0.7612 0.7816; 0.2335 0.0055 0.2731; 0.2450 0.0060 0.7729; 0.2568 0.2752 0.0407; 0.2595 0.2601 0.5157; 0.2408 0.5015 0.7697; 0.2543 0.7566 0.0256; 0.2595 0.7502 0.5183; 0.4958 0.0029 0.0275; 0.5039 0.9926 0.5248; 0.5060 0.2468 0.2794; 0.4858 0.2578 0.7775; 0.5018 0.5070 0.0291; 0.5144 0.4902 0.5280; 0.5007 0.7406 0.2768; 0.4916 0.7541 0.7721; 0.7410 0.9877 0.2700; 0.7393 0.0066 0.7686; 0.7388 0.2497 0.0131; 0.7660 0.2510 0.5192; 0.7529 0.4949 0.2665; 0.7461 0.5004 0.7715; 0.7420 0.7563 0.0174; 0.7645 0.7550 0.5278", "O": "0.1528 0.1195 0.1256; 0.0940 0.1269 0.3821; 0.1594 0.1150 0.6281; 0.0690 0.1034 0.8831; 0.0958 0.3685 0.1475; 0.1795 0.3955 0.3901; 0.1053 0.3665 0.6414; 0.1440 0.3662 0.8954; 0.1666 0.6141 0.1431; 0.0946 0.6124 0.3659; 0.1624 0.6086 0.6209; 0.0933 0.6224 0.8851; 0.0791 0.8821 0.1390; 0.1470 0.8702 0.4002; 0.1093 0.8680 0.6559; 0.1444 0.8844 0.9130; 0.4059 0.1621 0.1274; 0.3467 0.1222 0.3829; 0.4059 0.1311 0.6389; 0.3291 0.1474 0.8859; 0.3324 0.4221 0.1717; 0.4185 0.3578 0.4175; 0.3562 0.3802 0.6535; 0.3911 0.3898 0.9069; 0.4150 0.6664 0.1165; 0.3328 0.6173 0.3646; 0.4092 0.6333 0.6299; 0.3386 0.6406 0.8794; 0.3400 0.9041 0.1379; 0.3988 0.8665 0.3989; 0.3543 0.8789 0.6459; 0.3945 0.8896 0.8921; 0.6542 0.1164 0.1366; 0.5933 0.1026 0.3817; 0.6579 0.1124 0.6253; 0.5855 0.1252 0.8879; 0.5956 0.3727 0.1452; 0.6622 0.3588 0.3905; 0.6097 0.3643 0.6494; 0.6402 0.3787 0.8965; 0.6560 0.6157 0.1342; 0.5920 0.5983 0.3764; 0.6616 0.6140 0.6299; 0.5927 0.6248 0.8851; 0.5909 0.8744 0.1487; 0.6488 0.8550 0.3974; 0.6068 0.8678 0.6480; 0.6440 0.8808 0.8983; 0.9160 0.0884 0.1070; 0.8423 0.1295 0.3698; 0.9099 0.1379 0.6257; 0.8285 0.1554 0.8624; 0.8475 0.3499 0.1449; 0.9153 0.3701 0.3883; 0.8580 0.3868 0.6410; 0.8931 0.3940 0.8924; 0.9038 0.6066 0.1416; 0.8458 0.6261 0.3890; 0.9163 0.6416 0.6318; 0.8399 0.6496 0.8758; 0.8332 0.8431 0.1632; 0.8995 0.8809 0.3986; 0.8601 0.8866 0.6520; 0.9072 0.8989 0.9175"}}, "notes_on_the_results": {"doubts": ["On the free path HSE06 has only a point at the r²SCAN+rVV10 top, and is much lower there. Its own top may lie elsewhere on that path and be higher.", "The free path's top lies at 0.20 eV a cell in PET-MAD and 0.51 in r²SCAN+rVV10, where an atom has moved 0.14 Å from the path. So the search is a poor guide here, and it wasn't tested that this saddle still joins the two states."]}, "run_times": ["tighter r²SCAN+rVV10 relaxations of the phases in our DFT code, 7 runs (96 atoms): 76 to 216 s each on 8 vCPUs (AMD EPYC, AMD EPYC 9755, Intel Xeon).", "one route's r²SCAN+rVV10 relaxations and elastic bands in our DFT code, with starts and steps from PET-MAD, 4 runs (96 atoms): 1,414 to 4,804 s each on 8 vCPUs (AMD EPYC, Intel Xeon).", "a search for paths with PET-MAD, and its r²SCAN+rVV10 saddles in our DFT code, 2 runs (96 atoms): 1,253 to 1,562 s each on 16 vCPUs (AMD EPYC).", "r²SCAN+rVV10 single points in our DFT code, with a search for lower electronic states and Bader charges (96 atoms): 5,635 s on 8 vCPUs (Intel Xeon).", "the phases, bands and saddle relaxed again in r²SCAN, in our DFT code, with steps from PET-MAD (96 atoms): 2,907 s on 8 vCPUs (Intel Xeon).", "tighter r²SCAN relaxations of the phases in our DFT code (96 atoms): 594 s on 8 vCPUs (Intel Xeon).", "r²SCAN single points in our DFT code, with a search for lower electronic states (96 atoms): 996 s on 8 vCPUs (Intel Xeon).", "the phases, bands and saddle relaxed again in PBEsol, in our DFT code, with steps from PET-MAD (96 atoms): 2,035 s on 8 vCPUs (Intel Xeon).", "tighter PBEsol relaxations of the phases in our DFT code (96 atoms): 342 s on 8 vCPUs (Intel Xeon).", "PBEsol single points in our DFT code, with a search for lower electronic states (96 atoms): 243 s on 8 vCPUs (AMD EPYC).", "the phases, bands and saddle relaxed again in LDA, in our DFT code, with steps from PET-MAD (96 atoms): 2,359 s on 8 vCPUs (Intel Xeon).", "tighter LDA relaxations of the phases in our DFT code (96 atoms): 342 s on 8 vCPUs (Intel Xeon).", "LDA single points in our DFT code, with a search for lower electronic states (96 atoms): 381 s on 8 vCPUs (Intel Xeon).", "HSE06 single points in our DFT code, with a search for lower electronic states (96 atoms): 3,084 s on 16 vCPUs (AMD EPYC).", "r²SCAN+rVV10 single points in our DFT code, with a search for lower electronic states and Berry phases (96 atoms): 3,787 s on 8 vCPUs (Intel Xeon).", "r²SCAN single points in our DFT code, with a search for lower electronic states and Berry phases (96 atoms): 2,381 s on 8 vCPUs (AMD EPYC).", "PBEsol single points in our DFT code, with a search for lower electronic states and Berry phases (96 atoms): 1,381 s on 8 vCPUs (Intel Xeon).", "LDA single points in our DFT code, with a search for lower electronic states and Berry phases (96 atoms): 938 s on 8 vCPUs (Intel Xeon)."]}